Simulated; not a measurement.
{"formula": "Am2Ge2O7", "space_group": "Fd-3m", "property": "band gap", "method": {"name": "HSE06, without phonons or spin–orbit coupling", "program": "our DFT code", "known_error": "We have no test on such magnets, and in our tests on four magnetic dioxides of actinides HSE06 missed the measured gap by 0.3 eV on average."}, "notes": ["With americium this gap may depend on the code: in our one test, of its diiodide, VASP's was 0.4 eV narrower than our DFT code's.", "HSE06 with spin–orbit coupling isn't set up here for magnets.", "Spin–orbit coupling, which is left out, splits a partly filled f shell, and may change this gap markedly.", "The remaining notes are on the crystal's structure and ground state.", "Nearly all the compounds of Am from which the hull is built are copies of like elements' compounds, so a missing competing phase is likelier than usual.", "A partly filled 5f shell has several states in r²SCAN, and a calculation can end in one that is up to 0.1 eV per atom above the lowest, with another gap and another ranking of the magnetic orders. In our tests against measurement, r²SCAN bound trivalent americium too weakly, by about 0.8 eV for each Am atom, and tetravalent by 0.4. So it can make americium divalent where it really isn't.", "The ground state's moments on americium are the spins alone, without the orbital moments that spin–orbit coupling brings. In trivalent americium, the usual kind, the orbital moment cancels the spin, so americium may really have no moment.", "r²SCAN puts the filled 5f levels of americium too high and the empty ones too low, so the real gap may be much wider than r²SCAN's, as it was by 1.5 to 2 eV in our tests of three dioxides.", "The ground state's two gaps alone don't show whether spin–orbit coupling has inverted the bands.", "r²SCAN can choose the wrong magnetic order, or give one to a crystal that really has none."], "values": {"band_gap_eV": 2.07, "gap_type": "direct", "valence_top_at": "Γ", "conduction_bottom_at": "Γ", "least_direct_gap_eV": 2.07, "band_gap_with_spin_orbit_eV": null}, "structure": {"origin_choice": 2, "cell": {"a": 10.105}, "sites": [["Am", "16c", 0, 0, 0], ["Ge", "16d", 0.5, 0.5, 0.5], ["O", "8a", 0.125, 0.125, 0.125], ["O", "48f", 0.4267, 0.125, 0.125]], "relaxed_in": "r²SCAN", "starting_structure": "a guess, made by putting other elements into another crystal's structure, with its cell estimated from like compounds, by learned potentials and a fit to DFT's volumes"}, "ground_state": {"method": "r²SCAN", "program": "our DFT code", "energy_above_hull_meV_per_atom": 0, "band_gap_eV": 0.39, "band_gap_with_spin_orbit_eV": 0.24, "magnetic_order": "ferromagnetic"}, "notes_on_the_results": {"notes": ["Both edges belong to the majority spin."]}, "run_times": {"this_property": ["Our DFT code, HSE06 single point with band energies, 2 runs (22 atoms, 3×3×3 k-mesh, bands at 5 k-points, spin-polarised): 2.4 to 2.6 min each on 16 vCPUs (Intel Xeon).", "Our DFT code, PBEsol+U single point, 2 runs (22 atoms, 2×2×2 k-mesh, spin-polarised): 12 to 15 s each on 4 vCPUs (Intel Xeon).", "Our DFT code, PBEsol+U search for the lowest filling of the orbitals (22 atoms, 2×2×2 k-mesh, spin-polarised, light settings): 13 s on 4 vCPUs (Intel Xeon).", "Together these used 83 vCPU-minutes."]}}